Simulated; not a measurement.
{"formula": "MgSiN2", "space_group": "Pna2_1", "property": "Pockels effect", "method": {"name": "r²SCAN perturbation theory for χ⁽²⁾, the Raman tensors, the Born charges and the vibrations at Γ, in a clamped cell at 0 K and at low optical frequency", "program": "The DFT code, with our own scripts for combining those by Veithen, Gonze and Ghosez's formula", "known_error": "In our tests on ten bulk crystals with gaps over 1.5 eV in r²SCAN, a main entry was typically 16% from the measured one and 0.6 to 1.3 times it, but three or four times off against films of AlN and GaN, and other entries were rougher."}, "notes": ["r is in Voigt's notation, with x, y and z along a, b and c. Symmetry gives the entries that aren't listed, and all change sign in the inverted crystal.", "Each largest value is over all polarisations of the light and directions of the field. The field's sense, which isn't given, is the one that makes r positive, and its parts' signs follow that.", "A field E changes the refractive index n by −n³rE/2.", "The remaining notes are on the crystal's structure and ground state.", "The gap in r²SCAN is typically 20 to 30% too narrow, by our tests."], "caution": "The crystal's structure or ground state is in some doubt; see the notes after the results.", "structure": {"cell": {"a": 5.271, "b": 6.454, "c": 4.985}, "sites": [["Mg", "4a", 0.0846, 0.1228, 0], ["Si", "4a", 0.0701, 0.6255, 0.0124], ["N", "4a", 0.0484, 0.5953, 0.3594], ["N", "4a", 0.1094, 0.1557, 0.423]], "relaxed_in": "r²SCAN", "starting_structure": "a calculated one from the Materials Project"}, "values": {"largest_r_pm_per_V": 1.28, "largest_n3r_pm_per_V": 10.8, "largest_n3r_over_the_permittivity_along_the_field_pm_per_V": 1.16, "of_the_largest_r": {"light_polarised": "along c", "field": "along c", "electrons_part_pm_per_V": 0.24, "ions_part_pm_per_V": 1.04, "clamped_permittivity_along_the_field": 9.34, "vibrations_that_give_most": [{"frequency_cm-1": 332, "part_pm_per_V": 0.48, "kinetic_energy": "67% on Mg, 20% on Si and 13% on N"}, {"frequency_cm-1": 713, "part_pm_per_V": 0.33, "kinetic_energy": "51% on Si and 49% on N"}, {"frequency_cm-1": 907, "part_pm_per_V": 0.13, "kinetic_energy": "83% on N and 17% on Si"}]}, "r_pm_per_V": {"r33": 1.28, "r13": -0.51, "r23": -0.44, "r51": -0.36, "r42": -0.09}, "electrons_parts_pm_per_V": {"r33": 0.24, "r13": 0.08, "r23": 0.27, "r51": 0.08, "r42": 0.27}, "ions_parts_pm_per_V": {"r33": 1.04, "r13": -0.59, "r23": -0.71, "r51": -0.44, "r42": -0.36}, "refractive_indices_for_light_polarised": {"along a": 2.02, "along b": 2.004, "along c": 2.033}}, "ground_state": {"method": "r²SCAN", "program": "dft", "energy_above_hull_meV_per_atom": 0, "magnetic_order": "none"}, "notes_on_the_results": {"notes": ["The electrons' response keeps r²SCAN's own gap, which is about 4.8 eV on its k-mesh, though a mesh can miss the band edges. The cell is clamped, as above its acoustic resonances, so the part that a piezoelectric strain adds is left out.", "The product n³r is largest for about the same light and field as r.", "The ratio of n³r to the clamped permittivity along the field is largest for about the same light and field as r.", "The remaining notes are on the crystal's structure and ground state.", "Learned potentials relaxed some other structures of this formula and put them higher, and DFT didn't calculate them, so one may still be lower."]}, "run_times": {"this_property": ["r²SCAN DFPT Raman tensors and χ⁽²⁾ with their ground state (16 atoms, 36 k-points, 288-point k-mesh for the field's response in a reduced basis): 13 min on 16 vCPUs (AMD EPYC).", "r²SCAN DFPT Γ-point phonons, permittivity and Born charges with their ground state (16 atoms, 72 k-points, 288-point k-mesh for the field's response in a reduced basis): 4.5 min on 16 vCPUs (AMD EPYC).", "Together these used 4.6 vCPU-hours."]}}